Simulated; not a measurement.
{"formula": "Cs2O", "space_group": "P-3m1", "property": "refractive index and optical absorption", "method": {"name": "r²SCAN+rVV10 by independent particles, moved to HSE06's gap, without excitons, local fields, phonons or spin–orbit coupling", "program": "dft", "known_error": "In our tests on 54 crystals with direct gaps over 1.2 eV, it missed the refractive index measured below the gap by 3% on average, while Abbe numbers were about a quarter too high, and absorption near the edge was often only half the measured."}, "notes": ["Local fields would lower the index and the absorption most for light polarised perpendicular to its layers. In our tests on four layered semiconductors, that index less the one within the layers was 0.2 to 0.6 too high, so a large birefringence may be half the real one, and a small one many times too small or of the wrong sign.", "The onsets share the error of HSE06's gap. In our tests on 150 semiconductors to which it gave 1 to 4 eV, HSE06 missed the measured gap by 0.3 eV on average, and was up to about 1 eV too narrow in ionic ones.", "The remaining notes are on the crystal's structure and ground state.", "The gap in r²SCAN+rVV10 is typically 20 to 30% too narrow, by our tests."], "caution": "Some of these results are doubtful; see the notes after them.", "values": {"refractive_index_at_long_wavelengths": 2.01, "electronic_permittivity": 4.03, "refractive_index_at_589_nm": 2.15, "refractive_index_at_589_nm_by_polarisation": {"across c": 2.15, "along c": 2.16}, "birefringence_at_long_wavelengths": 0.007, "birefringence_at_589_nm": 0.009, "abbe_number": null, "onset_of_direct_absorption_at_1_per_μm_eV": 2.81, "onset_above_band_gap_eV": 0.66, "onset_of_direct_absorption_at_10_per_μm_eV": 3.38, "direct_absorption_at_589_nm_per_μm": 0, "efficiency_of_an_ideal_solar_cell_0.5_μm_thick_by_direct_absorption_percent": 5.0}, "structure": {"cell": {"a": 4.107, "c": 6.661}, "sites": [["Cs", "2d", "1/3", "2/3", 0.2295], ["O", "1a", 0, 0, 0]], "relaxed_in": "r²SCAN+rVV10", "starting_structure": "a calculated one from the Open Quantum Materials Database"}, "ground_state": {"method": "r²SCAN+rVV10", "program": "dft", "energy_above_hull_meV_per_atom": 0, "magnetic_order": "none"}, "notes_on_the_results": {"notes": ["Every transition is moved up by 0.76 eV, which makes the least direct gap 2.79 eV, as in HSE06. The band gap in HSE06 is 2.15 eV, and without phonons nothing is absorbed between the two.", "The transition across r²SCAN+rVV10's least direct gap, at Γ, is allowed: its Kane energy 2|p|²/m is 1.69 eV, as a mean over polarisations (2.5 across c and 0.00 along c). That is summed over the 2 transitions within about 0.03 eV of the lowest.", "Some polarisation reaches 1 per μm at 2.79 eV, and at 3.09 eV all of them do, a spread of 0.30 eV. By axis, it is first reached at 2.79 eV across c and 3.09 eV along c.", "Up to 10 eV, the mean ε₂, smoothed by 0.1 eV, has peaks of 7.9 at 3.7 eV, 7.1 at 4.9 eV and 2.0 at 8.5 eV.", "The mean index rises by 0.1569 from 656 to 486 nm, for an Abbe number of 7.4, which doesn't count, since with phonons the crystal would absorb some of that light across its indirect gap.", "Sunlight (AM1.5G) offers 11.5 mA/cm² above the band gap of 2.15 eV, of which a film 500 nm thick on a mirror, with no reflection at its front, absorbs 3.0 by direct transitions. With only the radiative loss of a perfect absorber with that gap, a film's efficiency would be 5.0%. With so indirect a gap a real film also absorbs with a phonon's help, as silicon does, and could be far more efficient."]}, "run_times": {"this_property": ["HSE06 single point with band energies (3 atoms, 196 k-points, bands at 4 k-points): 11 s on 16 vCPUs (Intel Xeon).", "r²SCAN+rVV10 single point with independent-particle optics (3 atoms, 240 k-points, 30 bands, k·p interpolation between the k-points): 11 s on 4 vCPUs (Intel Xeon).", "r²SCAN+rVV10 single point with independent-particle optics (3 atoms, 240 k-points, 1 k-point for the optics, 7 empty bands): 6 s on 4 vCPUs (Intel Xeon).", "Together these used 4.1 vCPU-minutes."]}}